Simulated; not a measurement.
{"formula": "Y3ReO7", "space_group": "C222_1", "property": "surface energy and band edges", "of": {"face": "(1 1 1)", "terminations": ["O, with O at 0.30 Å and Y2O at 0.56 Å beneath it as cut", "ReO, with Y at 0.20 Å beneath it as cut"]}, "method": {"name": "r²SCAN on a slab", "program": "dft"}, "notes": ["The cut breaks 21.1 Y–O (2.21 to 3.05 Å) and 3.2 Re–O (1.89 to 2.00 Å) bonds per nm², for the two new faces together.", "The slab's two sides differ, so its energy and stress are their means, and any pair of numbers is in the order of the terminations.", "The slab is bare and stoichiometric. A learned potential (PET-OMat) chose its cut.", "The values leave out spin–orbit coupling.", "The remaining notes are on the crystal's structure and ground state.", "The magnetic orders were compared without spin–orbit coupling, which is strong on Re, and can change which is lowest.", "r²SCAN can choose the wrong magnetic order, or give one to a crystal that really has none."], "caution": "Some of these results are doubtful; see the notes after them.", "values": {"mean_surface_energy_J_per_m2": null, "ionisation_energy_eV": null, "electron_affinity_eV": null}, "structure": {"cell": {"a": 7.478, "b": 10.467, "c": 7.395}, "sites": [["Y", "4a", 0.0379, 0, 0], ["Y", "8c", 0.2321, 0.2676, 0.7569], ["Re", "4a", 0.502, 0, 0], ["O", "4b", 0, 0.13, 0.25], ["O", "4b", 0, 0.5727, 0.25], ["O", "4b", 0, 0.8631, 0.25], ["O", "8c", 0.1748, 0.3705, 0.038], ["O", "8c", 0.2029, 0.378, 0.4762]], "relaxed_in": "r²SCAN", "starting_structure": "a calculated one from the Materials Cloud three-dimensional crystals database, as copied in the data set Massive Atomic Diversity", "slab": {"atoms": 110, "thickness_A": 23.5, "surface_cell": {"a": 6.43, "b": 9.8, "gamma": 77.7}}}, "ground_state": {"method": "r²SCAN", "program": "dft", "energy_above_hull_meV_per_atom": 24, "magnetic_order": "antiferromagnetic"}, "notes_on_the_results": {"notes": ["As cut, the slab has an electric field inside, from a polar cut or from charge that passes between its sides, and it wasn't relaxed. Another termination of this face needn't have one. Such a field tilts a slab's levels, and makes its energy depend on its thickness. So its figures are unreliable, and none is given as a value.", "The remaining notes are on the crystal's structure and ground state.", "Without a U, the gap in r²SCAN of a compound with moments on an open d shell can be several times too narrow."], "on_the_method": {"known_error": "None applies, since it gives no value."}}, "run_times": {"this_property": ["The learned potential PET-OMat, first guess at the structure, which DFT may not use (22 atoms): 10 s on 4 vCPUs (AMD EPYC).", "The learned potential PET-OMat, screening and relaxations of candidate slabs, 5 runs: from 83 s (at most 96 atoms, 1 face) to 13 min (at most 96 atoms, 13 faces) on 16 vCPUs (AMD EPYC), summing to 22 min.", "r²SCAN relaxation in a fixed cell, 4 runs (spin-polarised, cell with vacuum): from 2.4 min (44 atoms, 16 k-points, 8 steps) to 3.8 min (132 atoms, 6 k-points, 7 steps) on 16 vCPUs (AMD EPYC), summing to 13 min.", "r²SCAN single point, 22 runs (spin-polarised): from 24 s (22 atoms, 5×5×5 k-mesh) to 15 min (132 atoms, 15 k-points, cell with vacuum) on 16 vCPUs (AMD EPYC), summing to 86 min.", "r²SCAN single point, 3 runs (spin-polarised, cell with vacuum): from 9.9 min (110 atoms, 54 k-points) to 20 min (132 atoms, 45 k-points) on 32 vCPUs (AMD EPYC), summing to 46 min.", "r²SCAN single point with band energies, 3 runs (spin-polarised): from 14 s (22 atoms, 64 k-points, bands at 1 k-point) to 7.5 min (132 atoms, 12 k-points, bands at 14 k-points, cell with vacuum) on 16 vCPUs (AMD EPYC), summing to 11 min.", "r²SCAN single point with band energies (22 atoms, 36 k-points, bands at 1 k-point, spin-polarised): 36 s on 4 vCPUs (AMD EPYC).", "HSE06 single point with band energies (22 atoms, 36 k-points, bands at 2 k-points, spin-polarised): 77 s on 16 vCPUs (AMD EPYC).", "HSE06 single point, 2 runs (spin-polarised, cell with vacuum): 3.9 min (44 atoms, 9 k-points) and 16 min (88 atoms, 6 k-points) on 16 vCPUs (AMD EPYC).", "Together these used 65 vCPU-hours.", "These runs were for 6 cuts of its faces together."]}}